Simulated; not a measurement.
{"formula": "SrO2", "space_group": "Pnma", "property": "effective masses", "method": {"name": "r²SCAN without spin–orbit coupling or phonons, as the bare bands' conductivity masses, averaged over each edge's carriers at 300 K", "program": "The DFT code and BoltzTraP2 26.3.1", "known_error": "In our tests against HSE06 with spin–orbit coupling, r²SCAN's mean masses were 8% off for the electrons of 12 semiconductors and 13% off for the holes of nine, which were mostly too light."}, "notes": ["A carrier's mass is the harmonic mean over directions.", "The distance to the next band is the least at one k-point, among the states within 0.1 eV of the edge.", "The calculated cell is nearly 4 copies of a smaller one. That folds the bands, so the next band can be the same one, brought from another wavevector.", "The remaining notes are on the crystal's structure and ground state.", "The crystal's structure is within 0.1 Å of space group Immm.", "The gap in r²SCAN is typically 20 to 30% too narrow, by our tests."], "caution": "The crystal's structure or ground state is in some doubt; see the notes after the results.", "values": {"electron_mass_mₑ": 0.69, "electron_masses_by_direction_mₑ": {"along c": 0.35, "along a": 0.76, "along b": 5.2}, "electron_density_of_states_mass_mₑ": 1.7, "effective_density_of_conduction_states_at_300_K_per_cm3": 5.6e+19, "distance_to_the_next_conduction_band_eV": 0.0, "hole_mass_mₑ": 1.6, "hole_masses_by_direction_mₑ": {"along c": 1.3, "along a": 1.3, "along b": 3.4}, "hole_density_of_states_mass_mₑ": 3.4, "effective_density_of_valence_states_at_300_K_per_cm3": 1.6e+20, "distance_to_the_next_valence_band_eV": 0.0}, "structure": {"cell": {"a": 8.462, "b": 4.895, "c": 4.402}, "sites": [["Sr", "4c", 0.125, 0.25, 0.2428], ["O", "4c", 0.3706, 0.25, 0.5742], ["O", "4c", 0.3797, 0.25, 0.9137]], "relaxed_in": "r²SCAN", "starting_structure": "a calculated one from the Alexandria database"}, "ground_state": {"method": "r²SCAN", "program": "dft", "energy_above_hull_meV_per_atom": 23, "magnetic_order": "none"}, "notes_on_the_results": {"notes": ["Two bands meet at the conduction bottom, to within 5 meV.", "Two bands meet at the valence top, to within 5 meV.", "The remaining notes are on the crystal's structure and ground state.", "The crystal's relaxation moved far from the starting structure.", "The crystal lies 23 meV per atom above another structure of this formula, one from OQMD in space group C2/c.", "Another structure of this formula, a measured one (COD 1010114) in space group I4/mmm, lies 13 meV per atom below the crystal."]}, "run_times": {"this_property": ["r²SCAN single point with band energies, 2 runs (12 atoms, 48 k-points): 7 s (bands at 2 k-points) and 15 s (bands at 60 k-points) on 4 vCPUs (AMD EPYC).", "r²SCAN single point with band energies, 5 runs (12 atoms, 48 k-points): from 9 s (bands at 268 k-points) to 12 s (bands at 320 k-points) on 16 vCPUs (AMD EPYC), summing to 50 s.", "BoltzTraP2, band interpolation and Boltzmann transport (12 atoms, 6 bands, 752 irreducible k-points): 27 s on 4 vCPUs (AMD EPYC).", "Together these used 17 vCPU-minutes."]}}